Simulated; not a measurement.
{"formula": "LiCeMg2Ge2", "space_group": "P-3m1", "property": "magnetic ground state among collinear orders", "method": {"name": "r²SCAN", "program": "dft", "known_error": "On compounds of Ce, Yb and the actinides in our tests, it told rightly whether a magnet has a net moment or is an antiferromagnet in 29 of 41, and gave moments to 30 of 43 that have no magnetic order. Its competing phases and elements may have used any of our builds. Put on one zero, their energies agreed within 0.13 meV per atom in nine of ten, but about one magnetic run in fifty ended in another state."}, "notes": ["The moments are spins alone, and a site's is that within a sphere whose radius is about 0.4 of its atom's shortest bond.", "r²SCAN leaves the 4f electron of trivalent Ce at the Fermi level, which can make an insulator a metal. A partly filled 4f shell has several states in r²SCAN, and a calculation can end in one that is up to 0.1 eV per atom above the lowest.", "r²SCAN can give a metal moments that are too large, or that the real one lacks, and can choose the wrong order.", "The moment on Ce is the spin alone, without the orbital moment, which opposes the spin and is usually larger."], "caution": "Some of these results are doubtful; see the notes after them.", "values": {"magnetic_order": "antiferromagnetic", "kind_of_order_is_decided_in_this_method": false, "net_moment_μB_per_formula_unit": 0.0, "site_moments_μB": {"Ce": [1.03, -1.03]}, "list_of_orders": [{"order": "the ground state's order (spins opposed in 2/3 of the Ce–Ce pairs at 4.51 Å and none at 7.19 Å)", "energy_meV_per_magnetic_atom": -1.2}, {"order": "spins opposed in none of the Ce–Ce pairs at 4.51 Å and all at 7.19 Å", "energy_meV_per_magnetic_atom": -0.7}, {"order": "spins opposed in 2/3 of the Ce–Ce pairs at 4.51 Å and all at 7.19 Å", "energy_meV_per_magnetic_atom": -0.6}, {"order": "parallel spins", "energy_meV_per_magnetic_atom": 0}]}, "structure": {"cell": {"a": 4.51, "c": 7.191}, "sites": [["Li", "1a", 0, 0, 0], ["Ce", "1b", 0, 0, 0.5], ["Mg", "2d", "1/3", "2/3", 0.1501], ["Ge", "2d", "1/3", "2/3", 0.7493]], "relaxed_in": "r²SCAN", "starting_structure": "a calculated one from the Alexandria database"}, "ground_state": {"method": "r²SCAN", "program": "dft", "energy_above_hull_meV_per_atom": 0}, "notes_on_the_results": {"notes": ["By their coarse meshes of k-points, the list's energies can be several meV off.", "The magnetic order is undecided, since the lowest states are too close to rank with confidence. One of them has a net moment of 1.0 μB per formula unit, and the values are for another. Spins are opposed in 2/3 of the Ce–Ce pairs at 4.51 Å. The spins form alternating (100) layers, 3.9 Å apart.", "This is the lowest state found from five collinear starts. The list's distances and energies, per Ce, are from rougher runs with fewer k-points, on the structure relaxed from parallel spins. With the full k-points, and relaxed only where that promised a gain, this state lies 1.6 meV per Ce below parallel spins. Relaxing this order promised next to no gain, so its structure is the one to which the parallel start relaxed. The list leaves out the state without moments, which lies at +464."]}}